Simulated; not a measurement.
{"formula": "LiGa(NH2)4", "space_group": "P2_1", "property": "shifts of the vibrations at Γ with pressure", "method": {"name": "harmonic modes at Γ, from force constants by displacements in r²SCAN+rVV10, in cells with 2% less and more volume, with the shape and atoms relaxed", "program": "The DFT code, with our own scripts for the modes and their slopes", "known_error": "In our tests on 14 insulators without moments, half of 62 measured slopes, all under 10 cm⁻¹ per GPa, were met within 0.4, and nine in ten within 1.1."}, "notes": ["A Grüneisen parameter is −d ln ν/d ln V, and a slope is that times the frequency over the bulk modulus, both at zero pressure and 0 K.", "In our tests, two codes' Grüneisen parameters differed by up to 0.15 for lines above 170 cm⁻¹, and mostly by up to 0.4 for those from 90 to 150, and none under 90 was compared. For a line near 90 cm⁻¹ that pressure softens fast, they were −5.9 and −4.4.", "Polar modes are taken at their transverse frequencies.", "The cell's angles change too, so the axes' changes needn't add up to the volume's.", "The remaining notes are on the crystal's structure and ground state.", "The gap in r²SCAN+rVV10 is typically 20 to 30% too narrow, by our tests."], "caution": "Some of these results are doubtful; see the notes after them.", "values": {"highest_mode_slope_cm-1_per_GPa": 9.8, "highest_mode_gruneisen_parameter": 0.04, "least_gruneisen_parameter_of_modes_from_50_cm-1": null, "modes": [{"frequency_cm-1": 56, "symmetry": "B", "allowed_in": "Raman and infrared", "gruneisen_parameter": null, "slope_cm-1_per_GPa": null, "kinetic_energy_and_motion": "Ga 40%, N 32%, H 25%"}, {"frequency_cm-1": 63, "symmetry": "A", "allowed_in": "Raman and infrared", "gruneisen_parameter": 1.2, "slope_cm-1_per_GPa": 4.9, "kinetic_energy_and_motion": "Ga 60%, N 29%"}, {"frequency_cm-1": 91, "symmetry": "A", "allowed_in": "Raman and infrared", "gruneisen_parameter": 0.8, "slope_cm-1_per_GPa": 4.8, "kinetic_energy_and_motion": "Ga 65%, N 24%"}, {"frequency_cm-1": 105, "symmetry": "A", "allowed_in": "Raman and infrared", "gruneisen_parameter": 1.1, "slope_cm-1_per_GPa": 7.5, "kinetic_energy_and_motion": "N 61%, H 25%; shifts NH₂ groups"}, {"frequency_cm-1": 127, "symmetry": "B", "allowed_in": "Raman and infrared", "gruneisen_parameter": 0.9, "slope_cm-1_per_GPa": 7.3, "kinetic_energy_and_motion": "N 59%, H 20%, Ga 17%; shifts NH₂ groups"}, {"frequency_cm-1": 127, "symmetry": "A", "allowed_in": "Raman and infrared", "gruneisen_parameter": 0.4, "slope_cm-1_per_GPa": 3.5, "kinetic_energy_and_motion": "N 63%, H 20%; shifts NH₂ groups"}, {"frequency_cm-1": 139, "symmetry": "B", "allowed_in": "Raman and infrared", "gruneisen_parameter": 1.2, "slope_cm-1_per_GPa": 10.2, "kinetic_energy_and_motion": "N 61%, H 25%; shifts NH₂ groups"}, {"frequency_cm-1": 147, "symmetry": "B", "allowed_in": "Raman and infrared", "gruneisen_parameter": 1.2, "slope_cm-1_per_GPa": 11.4, "kinetic_energy_and_motion": "N 59%, H 21%; shifts NH₂ groups"}, {"frequency_cm-1": 162, "symmetry": "A", "allowed_in": "Raman and infrared", "gruneisen_parameter": 1.4, "slope_cm-1_per_GPa": 14.4, "kinetic_energy_and_motion": "N 66%, H 25%; shifts NH₂ groups"}, {"frequency_cm-1": 178, "symmetry": "A", "allowed_in": "Raman and infrared", "gruneisen_parameter": 1.08, "slope_cm-1_per_GPa": 12.0, "kinetic_energy_and_motion": "N 49%, H 40%; shifts NH₂ groups"}, {"frequency_cm-1": 181, "symmetry": "B", "allowed_in": "Raman and infrared", "gruneisen_parameter": 0.22, "slope_cm-1_per_GPa": 2.5, "kinetic_energy_and_motion": "H 52%, N 34%"}, {"frequency_cm-1": 206, "symmetry": "A", "allowed_in": "Raman and infrared", "gruneisen_parameter": 0.86, "slope_cm-1_per_GPa": 11.1, "kinetic_energy_and_motion": "N 65%, H 27%; shifts NH₂ groups"}, {"frequency_cm-1": 220, "symmetry": "B", "allowed_in": "Raman and infrared", "gruneisen_parameter": 0.12, "slope_cm-1_per_GPa": 1.7, "kinetic_energy_and_motion": "N 40%, H 34%, Ga 19%"}, {"frequency_cm-1": 227, "symmetry": "B", "allowed_in": "Raman and infrared", "gruneisen_parameter": 0.73, "slope_cm-1_per_GPa": 10.4, "kinetic_energy_and_motion": "N 44%, H 27%, Li 18%; shifts NH₂ groups"}, {"frequency_cm-1": 228, "symmetry": "A", "allowed_in": "Raman and infrared", "gruneisen_parameter": 0.34, "slope_cm-1_per_GPa": 4.9, "kinetic_energy_and_motion": "N 45%, H 37%, Ga 16%; shifts NH₂ groups"}, {"frequency_cm-1": 240, "symmetry": "B", "allowed_in": "Raman and infrared", "gruneisen_parameter": 1.23, "slope_cm-1_per_GPa": 18.6, "kinetic_energy_and_motion": "N 66%, H 29%; shifts NH₂ groups"}, {"frequency_cm-1": 248, "symmetry": "A", "allowed_in": "Raman and infrared", "gruneisen_parameter": 0.71, "slope_cm-1_per_GPa": 11.1, "kinetic_energy_and_motion": "N 56%, H 25%; shifts NH₂ groups"}, {"frequency_cm-1": 251, "symmetry": "B", "allowed_in": "Raman and infrared", "gruneisen_parameter": 0.55, "slope_cm-1_per_GPa": 8.7, "kinetic_energy_and_motion": "N 59%, H 29%; shifts NH₂ groups"}, {"frequency_cm-1": 285, "symmetry": "A", "allowed_in": "Raman and infrared", "gruneisen_parameter": 0.49, "slope_cm-1_per_GPa": 8.7, "kinetic_energy_and_motion": "N 52%, H 39%"}, {"frequency_cm-1": 300, "symmetry": "B", "allowed_in": "Raman and infrared", "gruneisen_parameter": 0.46, "slope_cm-1_per_GPa": 8.7, "kinetic_energy_and_motion": "N 57%, H 32%; shifts NH₂ groups"}, {"frequency_cm-1": 306, "symmetry": "B", "allowed_in": "Raman and infrared", "gruneisen_parameter": 0.73, "slope_cm-1_per_GPa": 14.1, "kinetic_energy_and_motion": "N 50%, H 34%, Li 15%"}, {"frequency_cm-1": 312, "symmetry": "A", "allowed_in": "Raman and infrared", "gruneisen_parameter": 0.65, "slope_cm-1_per_GPa": 12.8, "kinetic_energy_and_motion": "N 65%, H 27%; shifts NH₂ groups"}, {"frequency_cm-1": 321, "symmetry": "A", "allowed_in": "Raman and infrared", "gruneisen_parameter": 0.25, "slope_cm-1_per_GPa": 5.0, "kinetic_energy_and_motion": "H 81%; turns NH₂ groups"}, {"frequency_cm-1": 337, "symmetry": "A", "allowed_in": "Raman and infrared", "gruneisen_parameter": null, "slope_cm-1_per_GPa": null, "kinetic_energy_and_motion": "H 52%, N 43%; turns NH₂ groups"}, {"frequency_cm-1": 356, "symmetry": "A", "allowed_in": "Raman and infrared", "gruneisen_parameter": 0.7, "slope_cm-1_per_GPa": 15.6, "kinetic_energy_and_motion": "Li 45%, H 31%, N 23%"}, {"frequency_cm-1": 384, "symmetry": "B", "allowed_in": "Raman and infrared", "gruneisen_parameter": 0.69, "slope_cm-1_per_GPa": 16.7, "kinetic_energy_and_motion": "H 49%, N 26%, Li 25%"}, {"frequency_cm-1": 396, "symmetry": "B", "allowed_in": "Raman and infrared", "gruneisen_parameter": 0.86, "slope_cm-1_per_GPa": 21.4, "kinetic_energy_and_motion": "H 53%, Li 28%, N 18%"}, {"frequency_cm-1": 456, "symmetry": "B", "allowed_in": "Raman and infrared", "gruneisen_parameter": 0.58, "slope_cm-1_per_GPa": 16.8, "kinetic_energy_and_motion": "H 53%, Li 23%, N 23%; turns NH₂ groups"}, {"frequency_cm-1": 464, "symmetry": "A", "allowed_in": "Raman and infrared", "gruneisen_parameter": 0.63, "slope_cm-1_per_GPa": 18.3, "kinetic_energy_and_motion": "Li 46%, H 36%, N 16%"}, {"frequency_cm-1": 494, "symmetry": "A", "allowed_in": "Raman and infrared", "gruneisen_parameter": 0.53, "slope_cm-1_per_GPa": 16.5, "kinetic_energy_and_motion": "Li 69%, N 20%"}, {"frequency_cm-1": 500, "symmetry": "B", "allowed_in": "Raman and infrared", "gruneisen_parameter": 0.51, "slope_cm-1_per_GPa": 16.1, "kinetic_energy_and_motion": "Li 66%, N 23%"}, {"frequency_cm-1": 507, "symmetry": "A", "allowed_in": "Raman and infrared", "gruneisen_parameter": 0.4, "slope_cm-1_per_GPa": 12.7, "kinetic_energy_and_motion": "N 42%, Li 33%, H 17%"}, {"frequency_cm-1": 523, "symmetry": "B", "allowed_in": "Raman and infrared", "gruneisen_parameter": 0.23, "slope_cm-1_per_GPa": 7.5, "kinetic_energy_and_motion": "N 47%, Li 25%, H 19%"}, {"frequency_cm-1": 535, "symmetry": "A", "allowed_in": "Raman and infrared", "gruneisen_parameter": 0.37, "slope_cm-1_per_GPa": 12.4, "kinetic_energy_and_motion": "N 41%, H 30%, Li 24%"}, {"frequency_cm-1": 541, "symmetry": "B", "allowed_in": "Raman and infrared", "gruneisen_parameter": 0.31, "slope_cm-1_per_GPa": 10.7, "kinetic_energy_and_motion": "N 53%, Li 22%, H 21%"}, {"frequency_cm-1": 551, "symmetry": "A", "allowed_in": "Raman and infrared", "gruneisen_parameter": 0.0, "slope_cm-1_per_GPa": 0.1, "kinetic_energy_and_motion": "N 71%, H 24%; shifts NH₂ groups"}, {"frequency_cm-1": 557, "symmetry": "B", "allowed_in": "Raman and infrared", "gruneisen_parameter": 0.07, "slope_cm-1_per_GPa": 2.6, "kinetic_energy_and_motion": "N 73%, H 16%; shifts NH₂ groups"}, {"frequency_cm-1": 562, "symmetry": "A", "allowed_in": "Raman and infrared", "gruneisen_parameter": 0.23, "slope_cm-1_per_GPa": 8.3, "kinetic_energy_and_motion": "N 71%; shifts NH₂ groups"}, {"frequency_cm-1": 571, "symmetry": "A", "allowed_in": "Raman and infrared", "gruneisen_parameter": 0.21, "slope_cm-1_per_GPa": 7.5, "kinetic_energy_and_motion": "N 70%, Ga 18%; shifts NH₂ groups"}, {"frequency_cm-1": 572, "symmetry": "B", "allowed_in": "Raman and infrared", "gruneisen_parameter": 0.28, "slope_cm-1_per_GPa": 10.0, "kinetic_energy_and_motion": "N 73%, Ga 17%; shifts NH₂ groups"}, {"frequency_cm-1": 584, "symmetry": "B", "allowed_in": "Raman and infrared", "gruneisen_parameter": 0.23, "slope_cm-1_per_GPa": 8.4, "kinetic_energy_and_motion": "N 61%, H 17%, Ga 17%; shifts NH₂ groups"}, {"frequency_cm-1": 592, "symmetry": "A", "allowed_in": "Raman and infrared", "gruneisen_parameter": 0.04, "slope_cm-1_per_GPa": 1.6, "kinetic_energy_and_motion": "H 67%, N 30%; turns NH₂ groups"}, {"frequency_cm-1": 624, "symmetry": "B", "allowed_in": "Raman and infrared", "gruneisen_parameter": 0.1, "slope_cm-1_per_GPa": 3.8, "kinetic_energy_and_motion": "H 75%, N 20%; turns NH₂ groups"}, {"frequency_cm-1": 668, "symmetry": "A", "allowed_in": "Raman and infrared", "gruneisen_parameter": -0.06, "slope_cm-1_per_GPa": -2.6, "kinetic_energy_and_motion": "H 82%, N 16%; turns NH₂ groups"}, {"frequency_cm-1": 697, "symmetry": "B", "allowed_in": "Raman and infrared", "gruneisen_parameter": -0.01, "slope_cm-1_per_GPa": -0.4, "kinetic_energy_and_motion": "H 89%; turns NH₂ groups"}, {"frequency_cm-1": 703, "symmetry": "B", "allowed_in": "Raman and infrared", "gruneisen_parameter": 0.05, "slope_cm-1_per_GPa": 2.4, "kinetic_energy_and_motion": "H 83%; turns NH₂ groups"}, {"frequency_cm-1": 730, "symmetry": "A", "allowed_in": "Raman and infrared", "gruneisen_parameter": -0.05, "slope_cm-1_per_GPa": -2.4, "kinetic_energy_and_motion": "H 85%; turns NH₂ groups"}, {"frequency_cm-1": 752, "symmetry": "A", "allowed_in": "Raman and infrared", "gruneisen_parameter": 0.15, "slope_cm-1_per_GPa": 7.0, "kinetic_energy_and_motion": "H 89%; turns NH₂ groups"}, {"frequency_cm-1": 775, "symmetry": "B", "allowed_in": "Raman and infrared", "gruneisen_parameter": 0.07, "slope_cm-1_per_GPa": 3.5, "kinetic_energy_and_motion": "H 88%; turns NH₂ groups"}, {"frequency_cm-1": 784, "symmetry": "B", "allowed_in": "Raman and infrared", "gruneisen_parameter": 0.36, "slope_cm-1_per_GPa": 18.0, "kinetic_energy_and_motion": "H 88%; turns NH₂ groups"}, {"frequency_cm-1": 786, "symmetry": "A", "allowed_in": "Raman and infrared", "gruneisen_parameter": 0.29, "slope_cm-1_per_GPa": 14.6, "kinetic_energy_and_motion": "H 93%; turns NH₂ groups"}, {"frequency_cm-1": 810, "symmetry": "A", "allowed_in": "Raman and infrared", "gruneisen_parameter": 0.36, "slope_cm-1_per_GPa": 18.5, "kinetic_energy_and_motion": "H 94%; turns NH₂ groups"}, {"frequency_cm-1": 816, "symmetry": "B", "allowed_in": "Raman and infrared", "gruneisen_parameter": 0.23, "slope_cm-1_per_GPa": 11.6, "kinetic_energy_and_motion": "H 91%; turns NH₂ groups"}, {"frequency_cm-1": 841, "symmetry": "A", "allowed_in": "Raman and infrared", "gruneisen_parameter": 0.15, "slope_cm-1_per_GPa": 7.9, "kinetic_energy_and_motion": "H 90%; turns NH₂ groups"}, {"frequency_cm-1": 865, "symmetry": "B", "allowed_in": "Raman and infrared", "gruneisen_parameter": 0.15, "slope_cm-1_per_GPa": 8.2, "kinetic_energy_and_motion": "H 93%; turns NH₂ groups"}, {"frequency_cm-1": 883, "symmetry": "B", "allowed_in": "Raman and infrared", "gruneisen_parameter": 0.3, "slope_cm-1_per_GPa": 16.6, "kinetic_energy_and_motion": "H 91%; turns NH₂ groups"}, {"frequency_cm-1": 898, "symmetry": "A", "allowed_in": "Raman and infrared", "gruneisen_parameter": 0.23, "slope_cm-1_per_GPa": 13.1, "kinetic_energy_and_motion": "H 90%; turns NH₂ groups"}, {"frequency_cm-1": 1514, "symmetry": "A", "allowed_in": "Raman and infrared", "gruneisen_parameter": -0.05, "slope_cm-1_per_GPa": -4.8, "kinetic_energy_and_motion": "H 92%; bends NH₂ groups"}, {"frequency_cm-1": 1532, "symmetry": "B", "allowed_in": "Raman and infrared", "gruneisen_parameter": 0.0, "slope_cm-1_per_GPa": -0.2, "kinetic_energy_and_motion": "H 92%; bends NH₂ groups"}, {"frequency_cm-1": 1542, "symmetry": "A", "allowed_in": "Raman and infrared", "gruneisen_parameter": -0.03, "slope_cm-1_per_GPa": -3.3, "kinetic_energy_and_motion": "H 93%; bends NH₂ groups"}, {"frequency_cm-1": 1561, "symmetry": "B", "allowed_in": "Raman and infrared", "gruneisen_parameter": 0.0, "slope_cm-1_per_GPa": 0.4, "kinetic_energy_and_motion": "H 92%; bends NH₂ groups"}, {"frequency_cm-1": 1564, "symmetry": "B", "allowed_in": "Raman and infrared", "gruneisen_parameter": 0.04, "slope_cm-1_per_GPa": 3.9, "kinetic_energy_and_motion": "H 92%; bends NH₂ groups"}, {"frequency_cm-1": 1579, "symmetry": "A", "allowed_in": "Raman and infrared", "gruneisen_parameter": 0.07, "slope_cm-1_per_GPa": 7.1, "kinetic_energy_and_motion": "H 92%; bends NH₂ groups"}, {"frequency_cm-1": 1598, "symmetry": "B", "allowed_in": "Raman and infrared", "gruneisen_parameter": 0.05, "slope_cm-1_per_GPa": 5.1, "kinetic_energy_and_motion": "H 92%; bends NH₂ groups"}, {"frequency_cm-1": 1599, "symmetry": "A", "allowed_in": "Raman and infrared", "gruneisen_parameter": 0.07, "slope_cm-1_per_GPa": 7.2, "kinetic_energy_and_motion": "H 93%; bends NH₂ groups"}, {"frequency_cm-1": 3437, "symmetry": "A", "allowed_in": "Raman and infrared", "gruneisen_parameter": 0.04, "slope_cm-1_per_GPa": 8.9, "kinetic_energy_and_motion": "H 96%; stretches N–H symmetrically"}, {"frequency_cm-1": 3438, "symmetry": "B", "allowed_in": "Raman and infrared", "gruneisen_parameter": 0.04, "slope_cm-1_per_GPa": 9.1, "kinetic_energy_and_motion": "H 96%; stretches N–H symmetrically"}, {"frequency_cm-1": 3444, "symmetry": "A", "allowed_in": "Raman and infrared", "gruneisen_parameter": -0.02, "slope_cm-1_per_GPa": -4.7, "kinetic_energy_and_motion": "H 95%; stretches N–H symmetrically"}, {"frequency_cm-1": 3445, "symmetry": "B", "allowed_in": "Raman and infrared", "gruneisen_parameter": -0.02, "slope_cm-1_per_GPa": -4.6, "kinetic_energy_and_motion": "H 95%; stretches N–H symmetrically"}, {"frequency_cm-1": 3454, "symmetry": "A", "allowed_in": "Raman and infrared", "gruneisen_parameter": 0.0, "slope_cm-1_per_GPa": 0.5, "kinetic_energy_and_motion": "H 95%; stretches N–H symmetrically"}, {"frequency_cm-1": 3455, "symmetry": "B", "allowed_in": "Raman and infrared", "gruneisen_parameter": 0.0, "slope_cm-1_per_GPa": 0.5, "kinetic_energy_and_motion": "H 95%; stretches N–H symmetrically"}, {"frequency_cm-1": 3469, "symmetry": "A", "allowed_in": "Raman and infrared", "gruneisen_parameter": 0.05, "slope_cm-1_per_GPa": 11.2, "kinetic_energy_and_motion": "H 96%; stretches N–H symmetrically"}, {"frequency_cm-1": 3470, "symmetry": "B", "allowed_in": "Raman and infrared", "gruneisen_parameter": 0.05, "slope_cm-1_per_GPa": 11.2, "kinetic_energy_and_motion": "H 96%; stretches N–H symmetrically"}, {"frequency_cm-1": 3515, "symmetry": "A", "allowed_in": "Raman and infrared", "gruneisen_parameter": 0.04, "slope_cm-1_per_GPa": 9.1, "kinetic_energy_and_motion": "H 92%; stretches N–H antisymmetrically"}, {"frequency_cm-1": 3515, "symmetry": "B", "allowed_in": "Raman and infrared", "gruneisen_parameter": 0.04, "slope_cm-1_per_GPa": 9.3, "kinetic_energy_and_motion": "H 92%; stretches N–H antisymmetrically"}, {"frequency_cm-1": 3528, "symmetry": "B", "allowed_in": "Raman and infrared", "gruneisen_parameter": 0.01, "slope_cm-1_per_GPa": 2.4, "kinetic_energy_and_motion": "H 92%; stretches N–H antisymmetrically"}, {"frequency_cm-1": 3528, "symmetry": "A", "allowed_in": "Raman and infrared", "gruneisen_parameter": 0.01, "slope_cm-1_per_GPa": 2.4, "kinetic_energy_and_motion": "H 92%; stretches N–H antisymmetrically"}, {"frequency_cm-1": 3547, "symmetry": "A", "allowed_in": "Raman and infrared", "gruneisen_parameter": 0.05, "slope_cm-1_per_GPa": 10.4, "kinetic_energy_and_motion": "H 92%; stretches N–H antisymmetrically"}, {"frequency_cm-1": 3547, "symmetry": "B", "allowed_in": "Raman and infrared", "gruneisen_parameter": 0.05, "slope_cm-1_per_GPa": 10.4, "kinetic_energy_and_motion": "H 92%; stretches N–H antisymmetrically"}, {"frequency_cm-1": 3568, "symmetry": "A", "allowed_in": "Raman and infrared", "gruneisen_parameter": 0.04, "slope_cm-1_per_GPa": 9.7, "kinetic_energy_and_motion": "H 92%; stretches N–H antisymmetrically"}, {"frequency_cm-1": 3568, "symmetry": "B", "allowed_in": "Raman and infrared", "gruneisen_parameter": 0.04, "slope_cm-1_per_GPa": 9.8, "kinetic_energy_and_motion": "H 92%; stretches N–H antisymmetrically"}], "bulk_modulus_GPa": 16, "percent_change_of_axes_for_1_percent_of_volume": {"a": 0.23, "b": 0.4, "c": 0.38}}, "structure": {"cell": {"a": 5.834, "b": 7.285, "c": 5.741, "beta": 103.85}, "sites": [["Li", "2a", 0.1173, 0, 0.3934], ["Ga", "2a", 0.3777, 0.2773, 0.65], ["N", "2a", 0.2382, 0.4879, 0.7594], ["N", "2a", 0.2409, 0.0613, 0.7626], ["N", "2a", 0.2459, 0.2539, 0.3113], ["N", "2a", 0.2841, 0.7793, 0.2825], ["H", "2a", 0.158, 0.0986, 0.8925], ["H", "2a", 0.113, 0.3463, 0.2558], ["H", "2a", 0.2484, 0.4864, 0.9386], ["H", "2a", 0.2206, 0.6612, 0.3386], ["H", "2a", 0.2147, 0.7814, 0.1019], ["H", "2a", 0.3191, 0.6066, 0.7314], ["H", "2a", 0.3726, -0.0228, 0.8502], ["H", "2a", 0.359, 0.2694, 0.2037]], "relaxed_in": "r²SCAN+rVV10", "starting_structure": "a calculated one from the Materials Project"}, "ground_state": {"method": "r²SCAN+rVV10", "program": "dft", "energy_above_hull_meV_per_atom": 6, "magnetic_order": "none"}, "notes_on_the_results": {"notes": ["The lines at 56 and 337 cm⁻¹ move too unevenly on the two sides to have a single slope. Squeezing and stretching give Grüneisen parameters of −0.62 and −5.27 at 56 cm⁻¹; 0.95 and 0.48 at 337 cm⁻¹. Any other figure for such a line is the mean of the two sides', and counts as no value.", "In its harmonic spectrum, by frozen waves, a mode at Γ or on the zone's boundary is too soft, beside the calculation's noise, to be sure of its frequency or that it's real.", "The remaining notes are on the crystal's structure and ground state.", "The crystal lies 6 meV per atom above another structure of this formula, one from the Materials Project in space group P2_1/c."]}, "run_times": {"this_property": ["r²SCAN+rVV10 relaxation in a fixed cell, 9 runs (28 atoms, 160 k-points): from 10 s (1 step) to 36 s (7 steps) on 16 vCPUs (AMD EPYC), summing to 3.8 min.", "r²SCAN+rVV10 finite-difference Γ-point phonons with their ground state, 3 runs (28 atoms, 40 k-points): 3.9 to 5.2 min each on 16 vCPUs, summing to 13 min.", "Together these used 4.5 vCPU-hours."]}}